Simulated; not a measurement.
{"formula": "Li6Ac2O5(O2)", "space_group": "P-1", "property": "effective masses", "method": {"name": "r²SCAN without spin–orbit coupling or phonons, as the bare bands' conductivity masses, averaged over each edge's carriers at 300 K", "program": "The DFT code and BoltzTraP2 26.3.1", "known_error": "In our tests against HSE06 with spin–orbit coupling, r²SCAN's mean masses were 8% off for the electrons of 12 semiconductors and 13% off for the holes of nine, which were mostly too light."}, "notes": ["A carrier's mass is the harmonic mean over directions.", "The distance to the next band is the least at one k-point, among the states within 0.1 eV of the edge.", "Spin–orbit coupling on its heavy atoms can change the masses markedly.", "Coordinates of k are in the reciprocal axes of the conventional cell.", "The remaining notes are on the crystal's structure and ground state.", "The gap in r²SCAN is typically 20 to 30% too narrow, by our tests."], "values": {"electron_mass_mₑ": 1.5, "electron_masses_by_direction_mₑ": {"at 12° from [11−1]": 0.8, "at 12° from [011]": 1.6, "at 16° from [1−11]": 5.8}, "electron_density_of_states_mass_mₑ": 2.8, "effective_density_of_conduction_states_at_300_K_per_cm3": 1.2e+20, "conduction_bottom_at": "near k = (0.22, 0.2, −0.23)", "distance_to_the_next_conduction_band_eV": 1.41, "hole_mass_mₑ": 1.9, "hole_masses_by_direction_mₑ": {"at 13° from [111]": 0.79, "at 15° from [1−11]": 3.9, "at 25° from the normal to the bc plane": 15}, "hole_density_of_states_mass_mₑ": 5.1, "effective_density_of_valence_states_at_300_K_per_cm3": 2.9e+20, "valence_top_at": "zone-boundary point k = (0.5, 0.5, 0)", "distance_to_the_next_valence_band_eV": 0.14}, "structure": {"cell": {"a": 5.379, "b": 5.994, "c": 6.132, "alpha": 85.61, "beta": 84.58, "gamma": 64.44}, "sites": [["Li", "2i", 0.1476, 0.1606, 0.7753], ["Li", "2i", 0.3194, 0.6776, 0.0801], ["Li", "2i", 0.4803, 0.3473, 0.5968], ["Ac", "2i", 0.1112, 0.2594, 0.2596], ["O", "1a", 0, 0, 0], ["O", "2i", 0.1907, 0.6099, 0.3871], ["O", "2i", 0.3014, 0.3832, 0.8936], ["O", "2i", 0.4104, 0.9463, 0.563]], "relaxed_in": "r²SCAN", "starting_structure": "a calculated one from the Open Quantum Materials Database"}, "ground_state": {"method": "r²SCAN", "program": "dft", "energy_above_hull_meV_per_atom": 40, "magnetic_order": "none"}, "run_times": {"this_property": ["r²SCAN single point with band energies, 5 runs (15 atoms, 60 k-points): from 14 s (bands at 170 k-points) to 28 s (bands at 261 k-points) on 16 vCPUs (Intel Xeon), summing to 1.9 min.", "r²SCAN single point with band energies (15 atoms, 60 k-points, bands at 1 k-point): 15 s on 4 vCPUs (Intel Xeon).", "BoltzTraP2, band interpolation and Boltzmann transport (15 atoms, 5 bands, 681 irreducible k-points): 14 s on 4 vCPUs (Intel Xeon).", "Together these used 32 vCPU-minutes."]}}